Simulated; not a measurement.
{"formula": "Cu2Au3Zn3", "space_group": "P-62m", "property": "optical response and colour of a metal", "method": {"name": "r²SCAN", "program": "dft", "known_error": "In our tests on 21 metals, its reflectance near 633 nm missed the measured one by 4 percentage points in the median, but by 19 to 28 in copper, TiN and AuAl₂, and in an earlier test by 38 in VN."}, "notes": ["The spectrum is that of independent particles, without local fields or spin–orbit coupling. The free electrons' damping isn't calculated, but taken as 0.1 eV. The transitions between bands are smeared by 0.1 eV, and their lifetimes, which would smooth peaks and dips, are left out.", "A reflectance is a flat surface's at normal incidence, and the colour is that of its mirror reflection in daylight. They and ε are means over polarisations. The film is free-standing and has that mean ε, and the sunlight is AM1.5G. The sphere is far smaller than the wavelength, and a value for a range is a mean over photon energy.", "r²SCAN puts the filled d bands of Cu and Au too high, so any transitions from them begin too low, in a true metal by some tenths of an eV.", "The lowest plasmon is taken as the first energy at which ε₁ rises through zero with an ε₂ under 2, or under 5 if that zero is sharp. The strongest peak of energy loss can lie far higher. Over 8 eV ε₁ often grazes zero, so the plasmon can be many eV wide, and another zero could have counted. Its energy hasn't been tested against measurement."], "structure": {"cell": {"a": 7.035, "c": 2.852}, "sites": [["Cu", "2c", "1/3", "2/3", 0], ["Au", "3g", 0.3483, 0, 0.5], ["Zn", "3f", 0.7149, 0, 0]], "relaxed_in": "r²SCAN", "starting_structure": "a calculated one from the Alexandria database"}, "values": {"unscreened_plasma_energy_of_free_electrons_eV": 7.0, "least_unscreened_plasma_energy_over_polarisations_eV": 6.46, "polarisation_of_plasmon_and_onset": "along c", "lowest_plasmon_eV": 11.19, "interband_onset_eV": null, "reflectance_percent": {"450 nm": 60, "550 nm": 65, "633 nm": 63, "650 nm": 63}, "permittivity_at_633_nm": {"ε1": -10, "ε2": 10}, "interband_ε2": {"0.5 eV": 100, "0.75 eV": 52, "1 eV": 30, "1.25 eV": 20, "1.5 eV": 11, "2 eV": 10, "3 eV": 8.9, "5 eV": 5.5}, "plasmonic_quality_−ε1/ε2_at_633_nm": 0.97, "colour_CIELAB": {"L*": 84, "a*": -1, "b*": 4, "C*": 4}, "sunlight_absorbed_by_an_opaque_piece_percent": 25, "daylight_through_a_10_nm_film_percent": 33, "width_of_hyperbolic_range_eV": 0.0, "absorption_of_a_small_sphere_in_water_um2_per_um3": {"400 to 700 nm": 22, "700 to 1350 nm": 3.2}, "mean_interband_ε2_from_800_to_2500_nm": 38}, "ground_state": {"method": "r²SCAN", "program": "dft", "energy_above_hull_meV_per_atom": 38, "magnetic_order": "none"}, "notes_on_the_results": {"notes": ["The free electrons' plasma energy is 7.00 eV (6.5 across c and 8.0 along c). The plasmon is given for light polarised along c, where the crystal conducts best. That polarisation's ε₁ first rises through zero at 1.90 eV, but with an ε₂ of 6.2 that is too damped to count as a plasmon. The lowest zero that is sharp, or has little loss, is the plasmon at 11.19 eV.", "For light polarised along c, the ε₂ of the transitions between bands is already over 1 at 0.3 eV, the lowest energy that is looked at, so no onset is given. A clear window, in which it stays under 1 just above the plasmon, is looked for only where the plasmon lies under 5 eV.", "At 633 nm, by axis, ε is −16 + 11i across c and 2.3 + 8.2i along c. Depending on the polarisation, it reflects 77% across c and 34% along c, a contrast of 43 points.", "Between 0.5 and 5 eV, a small sphere of it in water absorbs with its most prominent peak at 1.81 eV, where its cross-section for each volume is 18 μm² per μm³ and ε is −3.8 + 4.7i for the polarisation that absorbs most. By 5 eV that cross-section has risen further, to 89. The sphere's plasmon needs ε₁ near −3.5 and a small ε₂.", "From 1.90 eV to 2.23 eV, ε₁ is negative for one polarisation and positive for another. But to count as hyperbolic it has to be larger in size than ε₂ in both, and no such range is 0.05 eV wide. Within that stretch it comes nearest at 2.00 eV, where ε is −16 + 11i across c and 3.4 + 10i along c."]}, "run_times": {"this_property": ["r²SCAN single point with independent-particle optics (8 atoms, 540 k-points, 105 bands, k·p interpolation between the k-points): 66 s on 4 vCPUs (AMD EPYC)."]}}